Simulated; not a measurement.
{"material": "TiN(001) on LiGaO₂(100) (β-NaFeO₂ structure)", "family": "metal films on ceramics with which they would react", "design": {"metal": "TiN(001)", "substrate": "LiGaO2(100)"}, "interface": "TiN(001) on LiGaO₂(100) (β-NaFeO₂ structure)", "metal_structure": "rock salt", "model": "A clean film on a clean face, at 0 K. It is strained to a common cell with at least six of its atoms to a layer, and never to a smaller one or a multiple of that, even where the two lattices match, so it usually meets the face at many different sites. The work of adhesion is the work to part them, or twice the metal's surface energy if that is less. The contact angle follows from it by the Young–Dupré equation.", "method": "r²SCAN+rVV10 with PAW, in the DFT code. The learned potential PET-MAD searched for the face's reconstruction and the film's placing, and DFT relaxed the lowest that it found, with the ceramic's lower half held and the film's outer layers rigid. There is no dipole correction. The search had left different reconstructions on the slab's top and its underside, and the film was laid on each. The first is the top's, and the second is the underside's, copied to the top. The work is counted from the more stable interface, which is the first, to the lower of the two bare slabs and of the two free films. The structures, the distances and the work before the sides relax are that interface's. The ceramic's surface energy is that of a slab with the lower of those two reconstructions on both sides, by r²SCAN+rVV10, with its own PAW datasets and a smooth cutoff centred on 540 eV. The metal's surface energy is for the film's own strain, by r²SCAN+rVV10, with its own PAW datasets and a smooth cutoff centred on 510 eV. The crystal was strained in the plane as the film is, and its planes' spacing was relaxed. A slab of eight such planes, with one cell in the plane and so no room to reconstruct, was relaxed, and counted from that crystal. With no strain that method gives 1.77 J/m², against 1.78 at 450 eV in the DFT code. Each material's crystal and the ceramic's surface energy were calculated once beforehand, and aren't among this design's timed runs. The crystals are from the DFT code.", "check_against_measurements": {"summary": "This method failed its check. On 45 pairs that would react, changes in the work of adhesion were 1.3 J/m² from those of liquid drops, mostly read at second hand, where 0.45 was allowed and predicting none gives 0.94. Under half of the large changes had the right sign. The drops' works were divided by 0.78, for temperature. A real drop lies on the products of its reaction, while this film lies on the unreacted crystal. The angle was not scored, and the height and any barrier are unchecked.", "properties": {}}, "warnings": ["A barrier below about 1 eV may be no barrier at all, since r²SCAN's Fermi level stops near its own conduction edge, which lies up to 0.8 eV below HSE06's.", "The film is perfectly ordered, and none of its elements is let gather at a face. Its contact angle is only formal."], "caution": "Some of these results are doubtful; see the notes after them.", "work_of_adhesion_J_per_m2": 1.08, "work_to_part_J_per_m2": 1.08, "work_to_part_before_sides_relax_J_per_m2": 3.22, "work_to_part_by_PET_MAD_J_per_m2": null, "given_back_as_sides_relax_J_per_m2": null, "contact_angle_degrees": 116, "metal_surface_energy_J_per_m2": 1.94, "ceramic_surface_energy_mean_of_both_faces_J_per_m2": 0.98, "first_layer_above_highest_ceramic_atom_angstrom": 2.1, "first_layer_to_nearest_ceramic_atom": {"N–O": {"least_angstrom": 2.8, "mean_angstrom": 2.97, "film_atoms": 10, "film_atoms_near_the_least": 10, "near_means_within_angstrom": 0.35}, "N–Ga": {"least_angstrom": 2.9, "mean_angstrom": 3.14, "film_atoms": 10, "film_atoms_near_the_least": 7, "near_means_within_angstrom": 0.35}, "N–Li": {"least_angstrom": 2.92, "mean_angstrom": 3.33, "film_atoms": 10, "film_atoms_near_the_least": 5, "near_means_within_angstrom": 0.35}, "Ti–O": {"least_angstrom": 1.96, "mean_angstrom": 2.6, "film_atoms": 10, "film_atoms_near_the_least": 6, "near_means_within_angstrom": 0.35}, "Ti–Ga": {"least_angstrom": 2.51, "mean_angstrom": 3.23, "film_atoms": 10, "film_atoms_near_the_least": 2, "near_means_within_angstrom": 0.35}, "Ti–Li": {"least_angstrom": 2.8, "mean_angstrom": 3.39, "film_atoms": 10, "film_atoms_near_the_least": 3, "near_means_within_angstrom": 0.35}}, "in_the_top_angstrom_of_a_cell_of_the_bare_face": "4 O, 2 Li and 2 Ga, for the reconstruction under the film", "area_angstrom2": 94.7, "film_principal_strains": [0.0596, 0.0014], "angle_as_laid_between_film_shortest_in_plane_bond_and_face_shortest_repeat_degrees": 46.6, "k_mesh": [4, 2, 1], "electron_barrier_with_HSE06_edges_eV": 0.94, "ceramic_HSE06_gap_on_its_mesh_eV": 5.14, "barrier_range_over_the_middle_atoms_eV": 1.45, "barrier_definition": "The bulk's HSE06 conduction edge, lined up on the electrostatic potential at the slab's middle atoms, less the slab's r²SCAN+rVV10 Fermi level. The range is the span of those atoms' line-ups. That span is between single sites of a thin, relaxed slab, and isn't the mean's error. In 173 test designs the innermost atoms alone moved the mean by at most about 0.25 eV.", "crystals": ["LiGaO₂ is indexed in Pna21, with a = 5.373 Å, b = 6.331 Å, c = 4.986 Å, as DFT relaxed it. It started from the Crystallography Open Database's entry 1526802, which PET-MAD relaxed first."], "structure_relaxed_by_PET_MAD": {"cell_angstrom": [[-6.331, 0.0, 0.0], [0.0, -14.959, 0.0], [0.0, 0.0, 28.524]], "elements": ["O", "O", "O", "Ga", "Ga", "Ga", "Li", "Li", "Li", "O", "O", "O", "O", "O", "O", "Li", "Li", "Li", "Ga", "Ga", "Ga", "O", "O", "O", "O", "O", "O", "Ga", "Ga", "Ga", "Li", "Li", "Li", "O", "O", "O", "O", "O", "O", "Li", "Li", "Li", "Ga", "Ga", "Ga", "O", "O", "O", "O", "O", "O", "Ga", "Ga", "Ga", "Li", "Li", "Li", "O", "O", "O", "O", "O", "O", "Li", "Li", "Li", "Ga", "Ga", "Ga", "O", "O", "O", "O", "O", "O", "Ga", "Ga", "Ga", "Li", "Li", "Li", "O", "O", "O", "O", "O", "O", "Li", "Li", "Li", "Ga", "Ga", "Ga", "O", "O", "O", "Ti", "Ti", "Ti", "Ti", "Ti", "Ti", "Ti", "Ti", "Ti", "Ti", "N", "N", "N", "N", "N", "N", "N", "N", "N", "N", "Ti", "Ti", "Ti", "Ti", "Ti", "Ti", "Ti", "Ti", "Ti", "Ti", "N", "N", "N", "N", "N", "N", "N", "N", "N", "N", "Ti", "Ti", "Ti", "Ti", "Ti", "Ti", "Ti", "Ti", "Ti", "Ti", "N", "N", "N", "N", "N", "N", "N", "N", "N", "N", "Ti", "Ti", "Ti", "Ti", "Ti", "Ti", "Ti", "Ti", "Ti", "Ti", "N", "N", "N", "N", "N", "N", "N", "N", "N", "N"], "positions_angstrom": [[-2.401, -9.33, 5.5], [-2.401, -4.344, 5.5], [-2.401, -14.317, 5.5], [-3.971, -9.922, 6.17], [-3.971, -4.935, 6.17], [-3.971, -14.908, 6.17], [-5.618, -7.458, 5.519], [-5.618, -2.471, 5.519], [-5.618, -12.444, 5.519], [-5.557, -9.304, 5.578], [-5.557, -4.318, 5.578], [-5.557, -14.29, 5.578], [-0.811, -6.788, 6.207], [-0.811, -1.802, 6.207], [-0.811, -11.774, 6.207], [-2.34, -12.456, 5.521], [-2.34, -7.469, 5.521], [-2.34, -2.483, 5.521], [-0.82, -9.976, 6.258], [-0.82, -4.99, 6.258], [-0.82, -0.004, 6.258], [-3.992, -6.787, 6.326], [-3.992, -1.801, 6.326], [-3.992, -11.774, 6.326], [-0.87, -9.395, 8.069], [-0.87, -4.408, 8.069], [-0.87, -14.381, 8.069], [-3.97, -7.396, 8.057], [-3.97, -2.41, 8.057], [-3.97, -12.382, 8.057], [-0.788, -7.427, 7.984], [-0.788, -2.441, 7.984], [-0.788, -12.414, 7.984], [-3.9, -9.294, 8.064], [-3.9, -4.308, 8.064], [-3.9, -14.28, 8.064], [-2.444, -6.808, 8.901], [-2.444, -1.822, 8.901], [-2.444, -11.794, 8.901], [-5.544, -9.922, 8.96], [-5.544, -4.936, 8.96], [-5.544, -14.909, 8.96], [-2.368, -9.943, 8.968], [-2.368, -4.957, 8.968], [-2.368, -14.93, 8.968], [-5.466, -6.9, 9.004], [-5.466, -1.914, 9.004], [-5.466, -11.886, 9.004], [-2.382, -9.372, 10.716], [-2.387, -4.411, 10.729], [-2.359, -14.376, 10.712], [-5.548, -7.394, 10.788], [-5.532, -2.48, 10.781], [-5.541, -12.41, 10.776], [-2.428, -7.38, 10.798], [-2.418, -2.453, 10.799], [-2.398, -12.407, 10.788], [-5.62, -9.262, 10.812], [-5.638, -4.328, 10.833], [-5.61, -14.262, 10.75], [-0.748, -6.787, 11.648], [-0.736, -1.843, 11.608], [-0.725, -11.758, 11.636], [-3.98, -9.895, 11.633], [-3.991, -4.854, 11.724], [-4.005, -14.985, 11.527], [-0.841, -9.898, 11.568], [-0.863, -4.927, 11.634], [-0.796, -14.961, 11.51], [-4.1, -6.849, 11.848], [-4.078, -1.94, 11.828], [-4.082, -11.856, 11.847], [-0.888, -9.395, 13.334], [-0.939, -4.38, 13.389], [-0.848, -14.382, 13.234], [-4.069, -7.46, 13.601], [-4.062, -2.284, 13.679], [-4.086, -12.584, 13.552], [-0.82, -7.419, 13.574], [-0.812, -2.341, 13.671], [-0.814, -12.489, 13.536], [-3.967, -9.304, 13.452], [-4.004, -4.161, 13.601], [-4.032, -14.412, 13.273], [-2.53, -6.834, 14.502], [-2.519, -1.493, 14.549], [-2.497, -12.775, 14.621], [-5.587, -10.231, 13.861], [-5.623, -5.069, 14.023], [-5.633, 0.166, 14.098], [-2.389, -9.778, 14.38], [-2.429, -4.822, 14.484], [-2.414, 0.309, 14.11], [-5.53, -6.903, 14.602], [-5.515, -1.611, 14.644], [-5.543, -12.214, 14.594], [-5.575, -12.884, 16.611], [-5.559, -9.978, 16.909], [-5.58, -6.992, 16.569], [-5.55, -4.059, 16.917], [-5.566, -16.1, 16.584], [-8.755, -12.966, 16.667], [-8.719, -10.028, 16.876], [-8.766, -7.043, 16.66], [-8.708, -3.982, 16.875], [-8.755, -16.058, 16.7], [-7.144, -11.47, 16.781], [-7.129, -8.51, 16.735], [-7.071, -5.526, 16.753], [-7.156, -2.58, 16.778], [-7.154, -14.511, 16.581], [-3.989, -11.464, 16.798], [-4.004, -8.51, 16.742], [-4.047, -5.525, 16.779], [-3.969, -2.59, 16.789], [-3.994, -14.504, 16.623], [-7.146, -14.506, 18.738], [-7.175, -11.554, 18.836], [-7.175, -8.469, 18.827], [-7.171, -5.575, 18.826], [-7.165, -2.486, 18.844], [-4.003, -14.504, 18.749], [-3.962, -11.549, 18.84], [-3.963, -8.47, 18.829], [-3.964, -5.572, 18.835], [-3.966, -2.489, 18.848], [-5.569, -13.006, 18.747], [-5.567, -10.005, 18.83], [-5.566, -7.024, 18.799], [-5.564, -4.034, 18.837], [-5.568, -15.997, 18.752], [-8.735, -13.023, 18.768], [-8.731, -10.011, 18.87], [-8.734, -7.02, 18.774], [-8.727, -4.045, 18.863], [-8.735, -15.984, 18.772], [-5.567, -13.007, 20.911], [-5.567, -10.015, 20.911], [-5.567, -7.024, 20.911], [-5.567, -4.032, 20.911], [-5.567, -15.999, 20.911], [-8.733, -13.007, 20.911], [-8.733, -10.015, 20.911], [-8.733, -7.024, 20.911], [-8.733, -4.032, 20.911], [-8.733, -15.999, 20.911], [-7.15, -11.511, 20.911], [-7.15, -8.52, 20.911], [-7.15, -5.528, 20.911], [-7.15, -2.536, 20.911], [-7.15, -14.503, 20.911], [-3.984, -11.511, 20.911], [-3.984, -8.52, 20.911], [-3.984, -5.528, 20.911], [-3.984, -2.536, 20.911], [-3.984, -14.503, 20.911], [-7.15, -14.503, 23.024], [-7.15, -11.511, 23.024], [-7.15, -8.52, 23.024], [-7.15, -5.528, 23.024], [-7.15, -2.536, 23.024], [-3.984, -14.503, 23.024], [-3.984, -11.511, 23.024], [-3.984, -8.52, 23.024], [-3.984, -5.528, 23.024], [-3.984, -2.536, 23.024], [-5.567, -13.007, 23.024], [-5.567, -10.015, 23.024], [-5.567, -7.024, 23.024], [-5.567, -4.032, 23.024], [-5.567, -15.999, 23.024], [-8.733, -13.007, 23.024], [-8.733, -10.015, 23.024], [-8.733, -7.024, 23.024], [-8.733, -4.032, 23.024], [-8.733, -15.999, 23.024]]}, "structure_relaxed_by_DFT": {"cell_angstrom": [[-6.331, 0.0, 0.0], [0.0, -14.959, 0.0], [0.0, 0.0, 28.524]], "elements": ["O", "O", "O", "Ga", "Ga", "Ga", "Li", "Li", "Li", "O", "O", "O", "O", "O", "O", "Li", "Li", "Li", "Ga", "Ga", "Ga", "O", "O", "O", "O", "O", "O", "Ga", "Ga", "Ga", "Li", "Li", "Li", "O", "O", "O", "O", "O", "O", "Li", "Li", "Li", "Ga", "Ga", "Ga", "O", "O", "O", "O", "O", "O", "Ga", "Ga", "Ga", "Li", "Li", "Li", "O", "O", "O", "O", "O", "O", "Li", "Li", "Li", "Ga", "Ga", "Ga", "O", "O", "O", "O", "O", "O", "Ga", "Ga", "Ga", "Li", "Li", "Li", "O", "O", "O", "O", "O", "O", "Li", "Li", "Li", "Ga", "Ga", "Ga", "O", "O", "O", "Ti", "Ti", "Ti", "Ti", "Ti", "Ti", "Ti", "Ti", "Ti", "Ti", "N", "N", "N", "N", "N", "N", "N", "N", "N", "N", "Ti", "Ti", "Ti", "Ti", "Ti", "Ti", "Ti", "Ti", "Ti", "Ti", "N", "N", "N", "N", "N", "N", "N", "N", "N", "N", "Ti", "Ti", "Ti", "Ti", "Ti", "Ti", "Ti", "Ti", "Ti", "Ti", "N", "N", "N", "N", "N", "N", "N", "N", "N", "N", "Ti", "Ti", "Ti", "Ti", "Ti", "Ti", "Ti", "Ti", "Ti", "Ti", "N", "N", "N", "N", "N", "N", "N", "N", "N", "N"], "positions_angstrom": [[-2.401, -9.33, 5.5], [-2.401, -4.344, 5.5], [-2.401, -14.317, 5.5], [-3.971, -9.922, 6.17], [-3.971, -4.935, 6.17], [-3.971, -14.908, 6.17], [-5.618, -7.458, 5.519], [-5.618, -2.471, 5.519], [-5.618, -12.444, 5.519], [-5.557, -9.304, 5.578], [-5.557, -4.318, 5.578], [-5.557, -14.29, 5.578], [-0.811, -6.788, 6.207], [-0.811, -1.802, 6.207], [-0.811, -11.774, 6.207], [-2.34, -12.456, 5.521], [-2.34, -7.469, 5.521], [-2.34, -2.483, 5.521], [-0.82, -9.976, 6.258], [-0.82, -4.99, 6.258], [-0.82, -0.004, 6.258], [-3.992, -6.787, 6.326], [-3.992, -1.801, 6.326], [-3.992, -11.774, 6.326], [-0.87, -9.395, 8.069], [-0.87, -4.408, 8.069], [-0.87, -14.381, 8.069], [-3.97, -7.396, 8.057], [-3.97, -2.41, 8.057], [-3.97, -12.382, 8.057], [-0.788, -7.427, 7.984], [-0.788, -2.441, 7.984], [-0.788, -12.414, 7.984], [-3.9, -9.294, 8.064], [-3.9, -4.308, 8.064], [-3.9, -14.28, 8.064], [-2.444, -6.808, 8.901], [-2.444, -1.822, 8.901], [-2.444, -11.794, 8.901], [-5.544, -9.922, 8.96], [-5.544, -4.936, 8.96], [-5.544, -14.909, 8.96], [-2.368, -9.943, 8.968], [-2.368, -4.957, 8.968], [-2.368, -14.93, 8.968], [-5.466, -6.9, 9.004], [-5.466, -1.914, 9.004], [-5.466, -11.886, 9.004], [-2.385, -9.36, 10.698], [-2.391, -4.399, 10.711], [-2.361, -14.367, 10.7], [-5.552, -7.399, 10.788], [-5.531, -2.478, 10.79], [-5.541, -12.413, 10.784], [-2.439, -7.379, 10.815], [-2.424, -2.449, 10.823], [-2.407, -12.407, 10.81], [-5.623, -9.263, 10.779], [-5.643, -4.325, 10.8], [-5.619, -14.262, 10.737], [-0.759, -6.78, 11.611], [-0.74, -1.833, 11.585], [-0.733, -11.749, 11.61], [-3.988, -9.895, 11.622], [-4.0, -4.85, 11.717], [-4.01, -14.978, 11.529], [-0.842, -9.891, 11.557], [-0.865, -4.92, 11.62], [-0.803, -14.955, 11.522], [-4.105, -6.834, 11.819], [-4.074, -1.931, 11.812], [-4.079, -11.849, 11.827], [-0.885, -9.356, 13.302], [-0.941, -4.37, 13.359], [-0.862, -14.358, 13.23], [-4.073, -7.444, 13.585], [-4.059, -2.296, 13.675], [-4.097, -12.562, 13.554], [-0.835, -7.398, 13.563], [-0.822, -2.351, 13.718], [-0.825, -12.467, 13.559], [-3.98, -9.288, 13.423], [-4.028, -4.168, 13.572], [-4.049, -14.392, 13.266], [-2.534, -6.817, 14.455], [-2.518, -1.489, 14.51], [-2.507, -12.75, 14.596], [-5.601, -10.209, 13.886], [-5.644, -5.067, 14.021], [-5.646, 0.157, 14.091], [-2.393, -9.757, 14.342], [-2.442, -4.823, 14.45], [-2.432, 0.324, 14.118], [-5.543, -6.905, 14.569], [-5.512, -1.618, 14.617], [-5.552, -12.15, 14.565], [-5.593, -12.855, 16.597], [-5.543, -9.964, 16.879], [-5.599, -6.982, 16.532], [-5.536, -4.041, 16.881], [-5.562, -16.115, 16.562], [-8.762, -12.983, 16.638], [-8.705, -10.071, 16.834], [-8.783, -7.068, 16.649], [-8.69, -3.976, 16.827], [-8.746, -16.071, 16.673], [-7.151, -11.473, 16.763], [-7.126, -8.513, 16.72], [-7.074, -5.529, 16.741], [-7.152, -2.582, 16.748], [-7.154, -14.507, 16.574], [-3.978, -11.469, 16.783], [-4.002, -8.511, 16.72], [-4.038, -5.536, 16.768], [-3.963, -2.589, 16.764], [-3.979, -14.509, 16.619], [-7.144, -14.508, 18.708], [-7.162, -11.568, 18.815], [-7.172, -8.465, 18.796], [-7.16, -5.584, 18.794], [-7.148, -2.482, 18.826], [-4.005, -14.506, 18.718], [-3.959, -11.563, 18.815], [-3.961, -8.464, 18.798], [-3.962, -5.584, 18.796], [-3.962, -2.487, 18.823], [-5.57, -13.01, 18.709], [-5.562, -10.006, 18.786], [-5.567, -7.027, 18.753], [-5.558, -4.036, 18.788], [-5.565, -15.994, 18.711], [-8.733, -13.029, 18.725], [-8.728, -10.016, 18.824], [-8.731, -7.023, 18.73], [-8.723, -4.04, 18.814], [-8.73, -15.988, 18.732], [-5.565, -13.011, 20.869], [-5.565, -10.019, 20.869], [-5.565, -7.027, 20.869], [-5.565, -4.036, 20.869], [-5.565, -16.003, 20.869], [-8.73, -13.011, 20.869], [-8.73, -10.019, 20.869], [-8.73, -7.027, 20.869], [-8.73, -4.036, 20.869], [-8.73, -16.003, 20.869], [-7.147, -11.515, 20.869], [-7.147, -8.523, 20.869], [-7.147, -5.532, 20.869], [-7.147, -2.54, 20.869], [-7.147, -14.507, 20.869], [-3.982, -11.515, 20.869], [-3.982, -8.523, 20.869], [-3.982, -5.532, 20.869], [-3.982, -2.54, 20.869], [-3.982, -14.507, 20.869], [-7.147, -14.507, 22.981], [-7.147, -11.515, 22.981], [-7.147, -8.523, 22.981], [-7.147, -5.531, 22.981], [-7.147, -2.54, 22.981], [-3.982, -14.507, 22.981], [-3.982, -11.515, 22.981], [-3.982, -8.523, 22.981], [-3.982, -5.531, 22.981], [-3.982, -2.54, 22.981], [-5.565, -13.011, 22.981], [-5.565, -10.019, 22.981], [-5.565, -7.027, 22.981], [-5.565, -4.036, 22.981], [-5.565, -16.003, 22.981], [-8.73, -13.011, 22.981], [-8.73, -10.019, 22.981], [-8.73, -7.027, 22.981], [-8.73, -4.036, 22.981], [-8.73, -16.003, 22.981]]}, "notes_on_the_results": {"warnings": ["The ceramic's top, from which the height is taken, is at its highest O, and 0.27 Å above the bare face's. Of the atoms in its outer 1 Å, 6 of 12 O have risen by 0.21 to 0.35 Å, 4 of 6 Ga have risen by 0.12 to 0.49 Å, 1 of 6 Li has risen by 0.17 Å, 3 of 12 O have sunk by 0.14 to 0.30 Å and 3 of 6 Li have sunk by 0.20 to 0.40 Å. The rest have kept their heights within 0.1 Å.", "The film lies on a reconstruction that, when bare, is 0.67 J/m² above the other. The work to part assumes that the face has time to rebuild as it's bared, and would be 1.75 J/m² if it hadn't. A film that is laid cold may stay on the lower reconstruction, where it takes 0.76 J/m² to part.", "The face's reconstructions come from short searches, so the film or the bare face may prefer yet another.", "To fit the cell, the film's area is enlarged by over 5%. The metal's surface energy is that strained film's. The comparison with measurements used unstrained ones, so it doesn't test this one.", "The work to part, the contact angle and any cap on the work of adhesion are the strained film's too. A thick film or a drop would shed the strain, and its values would need a less strained cell.", "By PET-MAD's energies of known phases, these two would react, by 0.06 eV an atom. This is their contact before any new phase has grown."], "why_null": "work_to_part_by_PET_MAD_J_per_m2 and given_back_as_sides_relax_J_per_m2 weren't calculated for the slabs that give the work to part."}, "run_times": ["search of a film's placings with PET-MAD (176 atoms): 172 s on 16 vCPUs (AMD EPYC).", "r²SCAN+rVV10 relaxation of a slab, 5 runs (80 to 176 atoms): 64 to 1,080 s each on 16 vCPUs (Intel Xeon).", "r²SCAN+rVV10 single point of a bare slab, 2 runs (96 atoms): 22 to 43 s each on 16 vCPUs (AMD EPYC).", "r²SCAN+rVV10 single point of a bare film in the DFT code, 2 runs (80 atoms): 80 to 89 s each on 16 vCPUs (Intel Xeon).", "r²SCAN+rVV10 single point of a joined cell, 2 runs (176 atoms): 98 to 219 s each on 16 vCPUs (Intel Xeon).", "r²SCAN+rVV10 single point of a crystal (16 atoms): 12 s on 16 vCPUs (Intel Xeon).", "HSE06 single point of a crystal (16 atoms): 16 s on 16 vCPUs (AMD EPYC).", "search of a film's placings with PET-MAD (176 atoms): 134 s on 16 vCPUs (AMD EPYC).", "r²SCAN+rVV10 relaxation of a joined cell (176 atoms): 363 s on 16 vCPUs (Intel Xeon).", "r²SCAN+rVV10 relaxation of a bare slab, 2 runs (96 atoms): 205 to 286 s each on 16 vCPUs (Intel Xeon).", "r²SCAN+rVV10 relaxation of a bare film in the DFT code, 2 runs (80 atoms): 208 to 214 s each on 16 vCPUs (Intel Xeon).", "r²SCAN+rVV10 relaxation of a metal's crystal and slab, 2 runs (16 atoms): 48 to 81 s each on 16 vCPUs (AMD EPYC, Intel Xeon)."]}